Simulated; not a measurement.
{"formula": "Bi3O4Cl", "space_group": "C2/c", "property": "the gap in a hybrid made for molecules, with unscreened exchange at long range", "method": {"name": "a long-range corrected hybrid, starting from the crystal as relaxed in r²SCAN", "program": "dft", "settings": {"hybrid": "LC-wPBE"}, "run_in": "LC-ωPBE", "as_run": ["The DFT code calculated the crystal as relaxed in r²SCAN, with no atom moved, in LC-ωPBE, which has no exact exchange at short range and 100% at long range, on PBE."], "in_general": "CAM-B3LYP (Yanai et al., 2004) and LC-ωPBE (Vydrov and Scuseria, 2006) lack a crystal's screening. Spin–orbit coupling and zero-point motion are left out. Allowing for those, in our tests CAM-B3LYP's gaps were 1 to 3 eV too wide in semiconductors and main-group oxides, and LC-ωPBE's 4 to 5, reaching 5 and 7 with partly filled d shells. CAM-B3LYP was within about 1 eV in alkali halides and alkaline-earth fluorides. The DFT code gives the levels and the moments. Our own scripts find the band edges, taking levels between the k-mesh's points from a like hybrid of shorter range.", "caveats": ["Spin–orbit coupling, which is left out, may narrow this gap. In our tests on 266 insulators with bismuth, pooled over methods from PBE and r²SCAN to hybrids and G₀W₀, it took 0.45 eV off the gap in the median, and up to 1.7."]}, "notes": ["The DFT code calculated the crystal as relaxed in r²SCAN, with no atom moved, in LC-ωPBE, which has no exact exchange at short range and 100% at long range, on PBE."], "structure": {"cell": {"a": 19.452, "b": 5.692, "c": 5.73, "beta": 105.69}, "sites": [["Bi", "4e", 0, 0.704, 0.25], ["Bi", "8f", 0.1455, 0.2051, 0.4365], ["O", "8f", 0.0648, 0.4312, 0.4829], ["O", "8f", 0.0927, 0.039, 0.1082], ["Cl", "4c", 0.25, 0.25, 0]], "relaxed_in": "r²SCAN", "starting_structure": "a measured one from the Crystallography Open Database"}, "values": {"band_gap_by_LC-ωPBE_in_eV": 8.45}, "notes_on_the_results": {"notes": ["Band gap (LC-ωPBE): 8.45 eV, direct, at the zone-boundary point k = (1, 0, 0). Spin–orbit coupling, which is left out, may narrow this gap. In our tests on 266 insulators with bismuth, pooled over methods from PBE and r²SCAN to hybrids and G₀W₀, it took 0.45 eV off the gap in the median, and up to 1.7. r²SCAN's own gap is 3.00 eV, from the zone-boundary point k = (0.5, 0.5, 0) to the zone-boundary point k = (1, 0, 0), and its least direct gap is 3.08 eV. Here k is in the reciprocal axes of the conventional cell."]}, "run_times": {"this_calculation": ["LC-ωPBE single point (16 atoms, 20 k-points): 34 s on 16 vCPUs (AMD EPYC).", "The DFT code, double-range-separated hybrid single point with band energies (16 atoms, 20 k-points, bands at 5 k-points): 2.0 min on 16 vCPUs (AMD EPYC).", "Together these used 41 vCPU-minutes."]}}